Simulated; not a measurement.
{"property": "how strain changes a point defect's energies", "host": "fcc Ir", "formula": "Ir", "defect": "Fe on a site of Ir", "symbol": "Fe_Ir", "method": "Plane-wave PAW DFT, in a supercell of 108 sites with 6×6×6 k-points, Methfessel–Paxton smearing of 0.2 eV and the defect's own symmetry, at 0 K and without vibrations, dispersion or spin–orbit coupling. It started on that site and was rattled and relaxed, and no other site was searched. PBEsol relaxed the atoms to 0.005 eV/Å without strain, and to 0.01 at each strain of the series. r²SCAN and RPBE each moved the atoms again, without strain. Each method has its own lattice and elastic constants, and its cutoff's middle is 390 eV in PBEsol, 570 eV in r²SCAN and 390 eV in RPBE. Each relaxed cell was searched for lower electronic states of that symmetry. A strained one starts from the unstrained structure and magnetic order, so another form may come lower under strain. Dipoles come from the stress less the perfect supercell's, averaged over the defect's own symmetry.", "known_error": "On about 4×4×4 k-points the main method (PBEsol, or RPBE in Fe, Co and Ni) missed 63 measured volumes of solutes and vacancies in elemental metals by just over 25% of their mean size on average, with every clear sign right, which narrowly fails a mark that was set beforehand. It was worst in iron and for both vacancies that were checked, whose contractions came out about twice the measured ones. No compound was checked. The series' departures from straight lines depend on the k-mesh, and are unsure.", "definitions": "Strain and stress are positive in tension. The conventional cell's a lies along x and its b in the plane of x and y, and tensors are listed as xx, yy, zz, yz, xz and xy. The elastic dipole is minus the formation energy's slope in the strain, with the atoms' chemical potentials fixed. The relaxation volume is that energy's slope in the pressure, where 1 Å³ is 6.24 meV/GPa. It's the crystal's change of volume at a fixed number of sites. An atom's listed neighbours are only its nearest, and may leave out bonds that are over about a tenth longer. Under biaxial strain the crystal is a film on the named plane with a free face, and under uniaxial stress a bar along the named direction with free sides, both by linear elasticity.", "notes": ["At a biaxial strain of -2% in PBEsol, the defect may have changed its form, as its spin moved."], "host_crystal": {"space_group": "Fm-3m", "a_b_c_Å": {"PBEsol": [3.83, 3.83, 3.83], "r²SCAN": [3.845, 3.845, 3.845], "RPBE": [3.886, 3.886, 3.886]}, "volume_per_atom_Å3": {"PBEsol": 14.05, "r²SCAN": 14.21, "RPBE": 14.67}, "bulk_modulus_GPa": {"PBEsol": 387, "r²SCAN": 378, "RPBE": 332}, "elastic_constants_in_PBEsol_GPa": {"C11": 649, "C12": 257, "C44": 286}}, "structure_in_PBEsol": {"point_group_within_0.04_Å": "m-3m", "in_words": "One Fe has 12 Ir at 2.69 Å, and lies on a site of Ir, which in the perfect crystal has 12 neighbours at a mean 2.71 Å. The largest moments, in μB, are 2.33 on Fe.", "nearest_atoms_Å": ["Fe 0.00 0.00 0.00", "Ir 1.90 1.90 0.00", "Ir 1.90 0.00 1.90", "Ir 1.90 0.00 -1.90", "Ir -1.90 1.90 0.00", "Ir -1.90 -1.90 0.00", "Ir 0.00 -1.90 -1.90", "Ir -1.90 0.00 1.90", "Ir 0.00 1.90 1.90", "Ir 0.00 -1.90 1.90", "Ir 1.90 -1.90 0.00", "Ir -1.90 0.00 -1.90", "Ir 0.00 1.90 -1.90"]}, "change_in_the_cell's_moment_μB": {"PBEsol": 2.3, "r²SCAN": 3.6, "RPBE": 2.9}, "guest's_moment_μB": {"PBEsol": 2.3, "r²SCAN": 3.2, "RPBE": 2.8}, "Bader_charges_and_volumes_in_PBEsol": "Fe +0.64 e and 9.5 Å³", "elastic_dipole_eV": {"PBEsol": [-6.0, -6.0, -6.0, 0.0, 0.0, 0.0], "r²SCAN": [-3.4, -3.4, -3.4, 0.0, 0.0, 0.0], "RPBE": [-4.0, -4.0, -4.0, 0.0, 0.0, 0.0]}, "relaxation_volume_Å3": {"PBEsol": -2.5, "r²SCAN": -1.5, "RPBE": -1.9}, "slopes_of_the_formation_energy": {"meV_per_%_of_biaxial_strain": {"(1 1 1)": {"PBEsol": 89, "r²SCAN": 51, "RPBE": 60}}, "meV_per_%_of_strain_under_uniaxial_stress": {"[1 0 0]": {"PBEsol": 26, "r²SCAN": 15, "RPBE": 18}}}, "agreement_of_the_methods": "Each of the defect's volumes and slopes has 3 methods. Of the 3 that aren't close to zero, they agree on every sign, and their range is a median 42% of the largest size.", "series_in_PBEsol": {"hydrostatic_pressure": {"volume_change_%": [-1.5, 0.0, 1.5], "pressure_GPa": [6.04, 0.0, -5.57], "defect": {"change_in_formation_energy_meV": [-96, 0, 83], "mean_distance_from_Fe_to_its_12_nearest_Ir_Å": [2.67, 2.686, 2.701]}}, "biaxial_strain_on_(1 1 1)": {"strain_%": [-2.0, -1.0, 0.0, 1.0, 2.0], "stress_GPa": [-19.63, -9.21, 0.0, 8.11, 15.22], "volume_change_per_unit_strain": 1.49, "defect": {"change_in_formation_energy_meV": [-230, -102, 0, 77, 131], "mean_distance_from_Fe_to_its_12_nearest_Ir_Å": [2.656, 2.671, 2.686, 2.701, 2.716]}}, "uniaxial_stress_along_[1 0 0]": {"strain_%": [-1.0, 0.0, 1.0], "stress_GPa": [-5.1, 0.0, 4.96], "volume_change_per_unit_strain": 0.43, "defect": {"change_in_formation_energy_meV": [-30, 0, 22], "mean_distance_from_Fe_to_its_12_nearest_Ir_Å": [2.681, 2.686, 2.69]}}}, "run_times": ["PBEsol relaxation, in the DFT code (108 atoms): 56 s on 32 vCPUs (AMD EPYC).", "PBEsol relaxation and search for lower states of the perfect supercell, in the DFT code (108 atoms): 84 s on 32 vCPUs (AMD EPYC).", "PBEsol relaxation and search for lower states, in the DFT code (108 atoms): 193 s on 32 vCPUs (Intel Xeon).", "PBEsol relaxations and searches for lower states under strain of the perfect supercell, in the DFT code, 3 runs (108 atoms): 140 to 717 s each on 32 vCPUs (AMD EPYC).", "PBEsol relaxations and searches for lower states under strain, in the DFT code, 3 runs (108 atoms): 367 to 1,278 s each on 32 vCPUs (Intel Xeon).", "r²SCAN relaxation and search for lower states of the perfect supercell, in the DFT code (108 atoms): 157 s on 32 vCPUs (AMD EPYC).", "r²SCAN relaxation and search for lower states, in the DFT code (108 atoms): 308 s on 32 vCPUs (Intel Xeon).", "RPBE relaxation and search for lower states of the perfect supercell, in the DFT code (108 atoms): 80 s on 32 vCPUs (AMD EPYC).", "RPBE relaxation and search for lower states, in the DFT code (108 atoms): 175 s on 32 vCPUs (Intel Xeon)."]}